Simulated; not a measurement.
{"formula": "Nb0.5Cr1.5AlC", "space_group": "P6_3/mmc", "property": "random alloy", "of": {"alloy": "(Nb1-xCrx)2AlC", "x": 0.75}, "method": {"name": "r²SCAN on a special quasirandom cell of 64 atoms, at 0 K and without the entropy of mixing", "program": "The DFT code, and icet 4.0 for the arrangement", "known_error": "We have no test on such alloys, and in our tests on eight alloys of two metals, the mixing energy missed the measured or fitted one by 17 meV per atom on average, and by 48 in Cu–Au."}, "notes": ["In our tests on metals, r²SCAN made strong magnets' moments 14% too large on average, and gave moments to many that have no magnetic order, which can also shift a mixing energy.", "The distances are means over each shared site's 3 nearest atoms.", "r²SCAN puts the magnetic metals Cr, Fe and Co too low in energy beside many of their compounds, so one that has been made can seem unstable, most of all where that element is among its competing phases. In our tests, the formation energies of CoSb, Co₂P, Zr₂Co, HfCo₂, FeGe, FeSi and Cr₃Si lay about 0.1 to 0.2 eV per atom above measured ones, but those of Pt's alloys with Cr or Fe (CrPt₃, FePt, FePt₃ and Fe₃Pt) lay about as far below."], "caution": "Some of these results are doubtful; see the notes after them.", "structure": {"cell": {"a": 2.933, "c": 13.175}, "sites": [[{"Nb": 0.25, "Cr": 0.75}, "4f", "1/3", "2/3", 0.5864], ["Al", "2c", "1/3", "2/3", 0.25], ["C", "2a", 0, 0, 0]], "relaxed_in": "r²SCAN", "starting_structure": "one between the relaxed Nb2AlC and Cr2AlC, both begun in the structure of Nb2AlC, which is a calculated one from the Materials Project"}, "values": {"mixing_energy_meV_per_atom": 57.9, "interaction_parameter_eV_per_shared_site": 0.618, "formation_energy_eV_per_atom": -0.19, "net_spin_moment_μB_per_atom": null, "mean_sizes_of_spin_moments_in_atomic_spheres_μB": {"Cr": 1.49, "C": 0.07}, "density_g_per_cm3": 5.53, "volume_Å3_per_atom": 12.27, "volume_above_vegards_law_percent": 1.9, "mean_nearest_neighbour_distances_Å": {"Nb–C": 2.12, "Cr–C": 2.02}}, "ground_state": {"method": "r²SCAN", "program": "dft", "energy_above_hull_meV_per_atom": 91}, "notes_on_the_results": {"notes": ["Those differ slightly, which adds to the error of any difference between the runs, and can by itself fail a check.", "Among measured and predicted phases the hull is of CrAl (Pm-3m), Nb6C5 (C2/m), Cr4Al (I4/m) and C, and lies 33 meV per atom below the end members in this structure, from which the mixing energy is taken.", "The mixing energy takes the end members on their usual meshes, and would be 58.2 meV per atom with them on the cell's own k-points. In our tests on small cells of metals, the k-points left errors of up to 4 meV per atom in the mixing energy.", "The cell's spins were started in the antiferromagnetic order that was found for Cr2AlC. No other start was tried, so a lower state may exist, and a real alloy's spins may be disordered. The mixing energy is taken from each end member's own lowest state, which for Nb2AlC has no moments.", "The cell's net moment of 0.10 μB per atom doesn't count as a value, since it depends on how this one arrangement shares the atoms between the two directions of spin.", "The structure is the supercell's average, in Nb2AlC's symmetry, and the atoms lie up to 0.21 Å from its sites. A learned potential took the relaxation's first steps, and DFT finished it.", "The formation energy is relative to antiferromagnetic bcc Cr, bcc Nb, fcc Al and graphite."]}, "run_times": {"this_property": ["r²SCAN single point, 5 runs (8 atoms): from 5 s (363 k-points, light settings) to 11 s (363 k-points, spin-polarised, light settings) on 4 vCPUs, summing to 41 s.", "r²SCAN relaxation (8 atoms, 432 k-points, 4 steps): 6 s on 4 vCPUs (AMD EPYC 9R45).", "r²SCAN single point with band energies (8 atoms, 507 k-points, bands at 164 k-points): 10 s on 4 vCPUs (Intel Xeon 6975P-C).", "The learned potential PET-OMat, first guess at the structure, which DFT may not use (8 atoms): 7 s on 4 vCPUs (AMD EPYC).", "r²SCAN single point, 12 runs (8 atoms): from 5 s (432 k-points, light settings) to 39 s (1,024 k-points) on 4 vCPUs (Intel Xeon), summing to 3.1 min.", "r²SCAN single point, 10 runs (spin-polarised): from 8 s (16 atoms, 216 k-points, light settings) to 8.1 min (64 atoms, 128 k-points) on 16 vCPUs (Intel Xeon), summing to 10 min.", "r²SCAN relaxation, 7 runs (spin-polarised): from 12 s (8 atoms, 507 k-points, 7 steps) to 8.1 min (64 atoms, 60 k-points, 5 steps) on 16 vCPUs (Intel Xeon), summing to 11 min.", "r²SCAN single point (8 atoms, 432 k-points, spin-polarised, light settings): 4.5 min on 4 vCPUs (Intel Xeon).", "r²SCAN single point with band energies (16 atoms, 504 k-points, bands at 222 k-points, spin-polarised): 29 s on 16 vCPUs (Intel Xeon).", "The learned potential PET-OMat, relaxations of the shaken end members, with the choice of their supercell (64 atoms): 33 s on 4 vCPUs (AMD EPYC).", "icet and the learned potential PET-OMat, search for a special quasirandom structure, and its relaxation to start DFT from (64 atoms): 42 s on 4 vCPUs (AMD EPYC).", "Together these used 6.3 vCPU-hours.", "Its runs, timed or not, include those on its pure end members."]}}